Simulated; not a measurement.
{"formula": "SnGe4Te4Se", "space_group": "R3m", "property": "surface energy and band edges", "of": {"face": "(0 1 -1 2)", "terminations": ["Ge (out of GeTe), with Ge (out of GeSe) at 0.72 Å, GeTe at 1.42 Å and GeTe at 2.14 Å beneath it as cut", "Se (out of GeSe), with Te (out of GeTe) at 0.74 Å and SnTe at 1.42 Å beneath it as cut"]}, "method": {"name": "r²SCAN+rVV10 on a slab", "program": "dft"}, "notes": ["The cut isn't flat, but goes round some atoms.", "The cut breaks 13.2 Ge–Te (2.82 to 3.22 Å), 2.6 Ge–Se (3.14 Å) and 1.3 Sn–Se (2.81 Å) bonds per nm², besides 1.3 Sn–Te (3.37 Å) contacts, for the two new faces together.", "The slab's two sides differ, so its energy and stress are their means, and any pair of numbers is in the order of the terminations.", "The slab is bare and stoichiometric. A learned potential (PET-OMat) chose its cut.", "The values leave out spin–orbit coupling.", "The remaining notes are on the crystal's structure and ground state.", "Without spin–orbit coupling, a narrow gap in r²SCAN+rVV10 of a compound of Sb, Te, Hg or Tl can be too wide as well as too narrow."], "caution": "Some of these results are doubtful; see the notes after them.", "values": {"mean_surface_energy_J_per_m2": null, "ionisation_energy_eV": null, "electron_affinity_eV": null}, "structure": {"cell": {"a": 4.179, "c": 54.037}, "sites": [["Sn", "3a", 0, 0, 0], ["Ge", "3a", 0, 0, 0.1965], ["Ge", "3a", 0, 0, 0.3971], ["Ge", "3a", 0, 0, 0.5959], ["Ge", "3a", 0, 0, 0.7969], ["Te", "3a", 0, 0, 0.0909], ["Te", "3a", 0, 0, 0.2897], ["Te", "3a", 0, 0, 0.4907], ["Te", "3a", 0, 0, 0.8902], ["Se", "3a", 0, 0, 0.6934]], "relaxed_in": "r²SCAN+rVV10", "starting_structure": "a calculated one from the Materials Project", "slab": {"atoms": 50, "thickness_A": 17.9, "surface_cell": {"a": 4.18, "b": 18.17, "gamma": 90.0}}}, "ground_state": {"method": "r²SCAN+rVV10", "program": "dft", "energy_above_hull_meV_per_atom": 33, "magnetic_order": "none"}, "notes_on_the_results": {"notes": ["As cut, the slab seems to have an electric field inside, from a polar cut or from charge that passes between its sides, and it wasn't relaxed. Another termination of this face needn't have one. Such a field tilts a slab's levels, and makes its energy depend on its thickness. So its figures are unreliable, and none is given as a value."], "on_the_method": {"known_error": "None applies, since it gives no value."}}, "run_times": {"this_property": ["The learned potential PET-OMat, first guess at the structure, which DFT may not use (10 atoms): 11 s on 4 vCPUs (AMD EPYC).", "The learned potential PET-OMat, screening and relaxations of candidate slabs, 6 runs (at most 128 atoms): from 24 s (1 face) to 3.1 min (14 faces) on 16 vCPUs, summing to 8.5 min.", "r²SCAN+rVV10 single point, 32 runs: from 12 s (20 atoms, 49 k-points, cell with vacuum) to 9.4 min (120 atoms, 21 k-points, cell with vacuum) on 16 vCPUs, summing to 61 min.", "r²SCAN+rVV10 single point, 6 runs: from 11 s (10 atoms, 98 k-points) to 44 s (10 atoms, 140 k-points) on 4 vCPUs (AMD EPYC), summing to 2.6 min.", "r²SCAN+rVV10 single point with band energies, 2 runs (10 atoms, bands at 1 k-point): 5 s (64 k-points) and 6 s (100 k-points) on 4 vCPUs (AMD EPYC).", "HSE06 single point with band energies (10 atoms, 64 k-points, bands at 6 k-points): 65 s on 16 vCPUs (AMD EPYC).", "Together these used 19 vCPU-hours.", "These runs were for 12 cuts of its faces together."]}}